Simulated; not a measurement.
{"material": "amorphous SiO₂/largely crystalline HfO₂ with an oxide layer of Ra", "family": "dipole layers between amorphous silica and largely crystalline hafnia", "design": {"dopant": "Ra", "codopant": null, "share": 50}, "added_cations_1e14_per_cm2": {"Ra": 7.26}, "method": "Learned potentials made this structure. NEP89 quenched the two films, and PET-MAD relaxed them, and then, with every mass set to 25 u, melted the middle of the stack at 5000 K, held it at 3200 K for 4.5 ps, cooled it to 1400 K in 9 ps and then to 100 K, and relaxed it. r²SCAN at 500 eV (PAW, Γ point, dipole correction) then relaxed it for up to 12 steps, towards 0.12 eV/Å. Atoms tagged 0 stayed where the potentials put them, and those tagged 2 moved as one body. The undoped stacks' and crystalline oxides' values were calculated beforehand in the DFT code, with the same PAW files. A threshold shift is the vacuum step of a blank, which is the same stack with a layer of HfO₂, less this stack's.", "check_against_measurements": "This method missed its check: for six elements, differences between mean shifts were 0.32 V off, where 0.25 was allowed and predicting no change gives 0.44. That supports a large change's direction, and not its size. The other quantities are unchecked. No measured shift was compared for Ra.", "limits": "There is no silicon channel, gate metal or fixed charge, and the layer was put at the interface by hand. The potentials have no explicit long-range electrostatics. PET-MAD's energies favour large dipoles more than r²SCAN's do, so it probably exaggerates differences between layers. The slab's free faces can set its gap. The melt's height is fixed by an assumed volume for each oxide, which the added thickness mostly repeats.", "note": "This is one small glass. Its step scatters from glass to glass by 0.6 to 1.2 V, depending on the layer, so only the mean of many is a prediction. A state's shares are as the DFT code divides it among the atoms, and another division would give other shares.", "zero_of_the_shifts": "The blank only adds HfO₂ to HfO₂, which should shift nothing, yet its vacuum step lies 0.26 ± 0.05 V from that of the stack with no layer, for an unknown cause. So the zero of these shifts is unsure by about that much, and those from the blank were mostly more negative than the measured ones.", "threshold_shift_of_all_cells_V": {"mean": -1.057, "standard_error": 0.083, "cells": 127, "mean_from_the_stack_with_no_layer": -0.793}, "r2SCAN": {"vacuum_step_hafnia_less_silica_eV": -1.359, "slab_gap_eV": 3.516, "highest_filled_state_shares": {"Si": 0.0, "O": 0.89, "Hf": 0.01, "Ra": 0.11}, "lowest_empty_state_shares": {"Si": 0.0, "O": 0.39, "Hf": 0.61, "Ra": 0.0}, "threshold_shift_V": -0.482, "largest_force_left_eV_per_angstrom": 0.053, "dopants": {"Ra": {"effective_coordination_number": 5.65, "oxygen_bond_angstrom": 2.781, "share_of_its_oxygens_on_Si": 0.43, "share_of_its_oxygens_on_Hf": 0.57}}, "Si_O_Si_bridges": 44, "oxygens_on_one_Si": 8, "O_O_bonds": 0}, "structure_from_the_learned_potentials": {"cell_angstrom": [10.5, 10.5, 30.0], "elements": "Si O O O O Si Si O O O Si O Si O O Si Si O Si Si O O O O O O O Si O O Si O O O O O O O Si O Si Si O O Si O Si O O O O Si O O O O Si O O O Si O O Si O O Si O O Si Si Si O O O O Hf O O Hf Hf O O O O O Hf O O O O O Hf O O O Hf O O O O O O Hf O O Hf Hf Hf O O O O O Hf O O Hf Hf Hf O O Hf O O Hf O O O O Hf Hf O O Hf O Hf O Hf Hf O Hf Hf O Ra Ra O O Ra Ra Ra Ra Ra O O O O O Ra O", "tags": "1111101001001000110101010100110100111100100110101001001000011110010110111121112112111211121211222122111121221212211111122222212121221122221222221111111111111111", "positions_angstrom": [[10.238, 2.555, 12.179], [3.232, 1.537, 16.975], [0.883, 1.665, 13.0], [6.812, 0.987, 13.362], [0.288, 4.054, 12.276], [1.683, 9.349, 5.853], [9.218, 6.78, 9.566], [3.358, 4.165, 8.449], [4.925, 0.256, 5.611], [8.839, 0.136, 14.954], [9.61, 0.079, 6.037], [5.833, 0.377, 8.077], [3.564, 1.313, 11.259], [0.012, 7.313, 8.729], [5.95, 8.423, 5.281], [5.747, 9.278, 8.347], [8.545, 1.616, 9.849], [1.711, 5.221, 10.305], [7.364, 8.308, 6.125], [6.283, 1.925, 12.08], [2.105, 6.207, 7.696], [2.151, 3.632, 14.501], [8.967, 1.576, 5.859], [0.303, 9.103, 11.4], [4.511, 8.769, 7.402], [5.331, 8.763, 9.817], [7.072, 8.589, 7.709], [4.584, 9.181, 5.808], [8.846, 0.015, 9.899], [2.68, 10.481, 11.696], [1.116, 0.447, 8.158], [5.045, 0.913, 11.68], [8.209, 4.13, 6.55], [3.106, 8.949, 5.13], [1.116, 6.506, 12.656], [3.063, 1.165, 14.378], [7.28, 1.865, 10.798], [3.513, 1.816, 9.749], [8.014, 2.541, 6.781], [8.266, 6.064, 8.45], [8.387, 0.621, 13.515], [0.682, 6.831, 7.325], [0.907, 7.991, 6.246], [8.573, 8.032, 10.394], [4.152, 7.764, 10.394], [1.533, 2.036, 8.143], [9.206, 9.392, 10.99], [8.243, 2.182, 8.353], [3.974, 6.34, 9.604], [2.145, 10.183, 7.165], [6.48, 2.259, 6.374], [1.732, 9.546, 10.746], [10.131, 0.107, 7.595], [10.202, 5.732, 6.669], [5.908, 3.394, 12.432], [7.892, 6.78, 5.956], [8.597, 5.654, 6.9], [3.987, 2.076, 7.183], [8.492, 9.428, 5.718], [9.713, 5.783, 10.727], [2.265, 2.358, 13.569], [2.641, 8.381, 10.171], [9.864, 2.249, 10.627], [5.31, 1.259, 6.815], [0.48, 10.253, 5.159], [3.062, 2.589, 12.155], [3.064, 2.584, 8.381], [1.203, 0.053, 9.663], [4.457, 7.544, 11.935], [2.675, 5.5, 9.016], [4.124, 1.465, 15.664], [0.604, 5.501, 11.542], [5.497, 5.671, 19.11], [5.13, 3.111, 19.552], [1.884, 9.405, 23.056], [8.868, 3.013, 19.128], [7.252, 9.487, 19.486], [6.614, 8.682, 17.802], [8.882, 9.405, 23.055], [5.395, 4.529, 16.347], [2.045, 6.916, 20.746], [3.634, 9.078, 24.869], [1.172, 8.395, 19.924], [3.665, 4.673, 17.266], [0.044, 0.25, 21.18], [1.88, 1.432, 22.855], [0.103, 4.311, 19.44], [0.102, 5.794, 21.11], [6.939, 7.989, 20.818], [5.383, 4.153, 23.055], [7.185, 0.224, 21.223], [8.884, 4.156, 23.058], [5.341, 6.777, 20.772], [8.798, 0.305, 19.02], [3.633, 1.386, 24.809], [0.132, 6.638, 24.82], [3.635, 0.017, 23.338], [8.775, 5.531, 19.209], [7.133, 6.636, 24.814], [1.884, 4.156, 23.053], [0.104, 8.9, 17.016], [1.351, 0.558, 18.882], [3.597, 0.713, 21.072], [5.493, 1.473, 20.714], [0.136, 3.827, 24.868], [5.792, 0.384, 19.067], [5.383, 7.932, 24.445], [0.132, 0.019, 23.339], [7.117, 4.145, 19.5], [7.132, 3.827, 24.87], [0.095, 2.826, 20.923], [0.132, 9.08, 24.868], [8.881, 1.433, 22.858], [3.678, 5.404, 21.169], [3.606, 4.441, 19.266], [3.809, 7.923, 20.37], [6.973, 4.065, 17.406], [8.928, 1.635, 20.711], [8.735, 6.781, 20.78], [8.882, 7.933, 24.446], [8.884, 6.684, 22.861], [3.634, 6.636, 24.817], [5.382, 2.681, 24.444], [5.381, 1.432, 22.858], [0.133, 1.386, 24.811], [1.692, 1.454, 20.677], [7.131, 9.078, 24.869], [8.993, 8.227, 19.41], [5.381, 6.68, 22.861], [5.772, 6.063, 15.27], [8.883, 2.681, 24.444], [1.882, 7.934, 24.449], [0.282, 4.244, 17.491], [7.149, 5.459, 21.197], [0.133, 5.271, 23.346], [5.384, 9.403, 23.053], [3.634, 5.27, 23.344], [7.134, 1.385, 24.816], [0.017, 9.535, 18.847], [7.134, 5.268, 23.343], [1.882, 6.684, 22.864], [1.883, 2.681, 24.441], [7.134, 0.019, 23.342], [3.633, 3.827, 24.869], [8.17, 7.004, 16.91], [7.311, 1.337, 16.782], [3.056, 8.184, 15.339], [5.156, 0.233, 15.788], [0.788, 1.961, 16.675], [4.148, 5.081, 12.73], [5.282, 8.724, 14.094], [1.02, 9.071, 14.245], [1.764, 5.897, 16.06], [8.999, 2.097, 13.114], [7.171, 2.728, 20.954], [5.027, 2.825, 15.381], [1.905, 5.722, 19.155], [8.649, 9.881, 12.442], [3.74, 9.38, 17.91], [2.135, 3.13, 19.552]]}, "structure_after_r2SCAN": {"cell_angstrom": [10.5, 10.5, 30.0], "elements": "Si O O O O Si Si O O O Si O Si O O Si Si O Si Si O O O O O O O Si O O Si O O O O O O O Si O Si Si O O Si O Si O O O O Si O O O O Si O O O Si O O Si O O Si O O Si Si Si O O O O Hf O O Hf Hf O O O O O Hf O O O O O Hf O O O Hf O O O O O O Hf O O Hf Hf Hf O O O O O Hf O O Hf Hf Hf O O Hf O O Hf O O O O Hf Hf O O Hf O Hf O Hf Hf O Hf Hf O Ra Ra O O Ra Ra Ra Ra Ra O O O O O Ra O", "tags": "1111101001001000110101010100110100111100100110101001001000011110010110111121112112111211121211222122111121221212211111122222212121221122221222221111111111111111", "positions_angstrom": [[10.197, 2.532, 12.028], [2.786, 0.995, 16.985], [0.759, 1.48, 12.7], [6.842, 0.936, 13.396], [0.308, 3.994, 12.172], [1.683, 9.349, 5.853], [9.208, 6.788, 9.567], [3.358, 4.165, 8.449], [4.925, 0.256, 5.611], [9.01, 0.331, 14.908], [9.61, 0.079, 6.037], [5.833, 0.377, 8.077], [3.593, 1.221, 11.263], [0.012, 7.313, 8.729], [5.95, 8.423, 5.281], [5.747, 9.278, 8.347], [8.506, 1.585, 9.829], [1.7, 5.227, 10.288], [7.364, 8.308, 6.125], [6.278, 1.849, 12.102], [2.105, 6.207, 7.696], [1.823, 3.303, 14.475], [8.967, 1.576, 5.859], [0.319, 9.018, 11.348], [4.511, 8.769, 7.402], [5.328, 8.726, 9.798], [7.072, 8.589, 7.709], [4.584, 9.181, 5.808], [8.859, -0.008, 9.88], [2.718, 10.383, 11.634], [1.116, 0.447, 8.158], [5.086, 0.832, 11.619], [8.209, 4.13, 6.55], [3.106, 8.949, 5.13], [1.028, 6.427, 12.675], [2.563, 0.755, 14.39], [7.263, 1.806, 10.794], [3.491, 1.841, 9.779], [8.014, 2.541, 6.781], [8.266, 6.064, 8.45], [8.442, 0.701, 13.471], [0.682, 6.831, 7.325], [0.907, 7.991, 6.246], [8.566, 8.026, 10.416], [4.174, 7.71, 10.418], [1.533, 2.036, 8.143], [9.233, 9.39, 10.986], [8.243, 2.182, 8.353], [3.997, 6.299, 9.591], [2.145, 10.183, 7.165], [6.48, 2.259, 6.374], [1.749, 9.476, 10.711], [10.131, 0.107, 7.595], [10.202, 5.732, 6.669], [5.876, 3.31, 12.464], [7.892, 6.78, 5.956], [8.597, 5.654, 6.9], [3.987, 2.076, 7.183], [8.492, 9.428, 5.718], [9.687, 5.754, 10.698], [2.055, 2.061, 13.529], [2.65, 8.305, 10.136], [9.832, 2.289, 10.475], [5.31, 1.259, 6.815], [0.48, 10.253, 5.159], [3.081, 2.38, 12.294], [3.064, 2.584, 8.381], [1.21, 0.001, 9.641], [4.472, 7.454, 11.944], [2.675, 5.5, 9.016], [3.661, 0.941, 15.66], [0.575, 5.462, 11.505], [4.727, 4.985, 18.972], [4.332, 2.467, 19.515], [1.111, 8.786, 22.939], [8.12, 2.37, 19.033], [6.558, 8.828, 19.204], [6.185, 8.066, 17.472], [8.11, 8.786, 22.938], [4.668, 3.964, 16.402], [1.297, 6.328, 20.626], [2.862, 8.459, 24.752], [0.513, 7.83, 19.768], [2.855, 4.086, 17.201], [-0.7, -0.386, 21.077], [1.107, 0.813, 22.738], [-0.669, 3.735, 19.336], [-0.676, 5.187, 21.01], [6.14, 7.327, 20.536], [4.61, 3.534, 22.938], [6.458, -0.451, 21.108], [8.111, 3.537, 22.941], [4.572, 6.096, 20.637], [8.103, -0.337, 18.858], [2.86, 0.766, 24.692], [-0.641, 6.019, 24.702], [2.862, -0.602, 23.221], [7.96, 4.886, 19.182], [6.361, 6.017, 24.697], [1.112, 3.537, 22.936], [-0.547, 8.096, 16.875], [0.585, -0.053, 18.706], [2.826, 0.082, 20.946], [4.75, 0.787, 20.574], [-0.637, 3.208, 24.751], [5.095, -0.271, 18.939], [4.61, 7.313, 24.328], [-0.64, -0.6, 23.222], [6.347, 3.488, 19.422], [6.359, 3.208, 24.753], [-0.665, 2.18, 20.819], [-0.64, 8.461, 24.751], [8.108, 0.814, 22.741], [2.909, 4.762, 21.075], [2.8, 3.784, 19.154], [3.075, 7.273, 20.253], [6.296, 3.456, 17.364], [8.171, 0.967, 20.571], [7.942, 6.176, 20.672], [8.11, 7.314, 24.328], [8.112, 6.065, 22.744], [2.862, 6.017, 24.7], [4.61, 2.062, 24.327], [4.608, 0.812, 22.741], [-0.64, 0.767, 24.694], [0.909, 0.81, 20.506], [6.359, 8.459, 24.752], [8.345, 7.597, 19.36], [4.608, 6.06, 22.744], [5.166, 5.403, 15.268], [8.11, 2.062, 24.327], [1.11, 7.314, 24.332], [-0.636, 3.959, 17.394], [6.346, 4.818, 21.12], [-0.639, 4.652, 23.229], [4.611, 8.784, 22.936], [2.861, 4.651, 23.226], [6.361, 0.766, 24.698], [-0.694, 8.875, 18.64], [6.361, 4.649, 23.226], [1.109, 6.065, 22.747], [1.111, 2.062, 24.324], [6.362, -0.6, 23.224], [2.86, 3.208, 24.752], [7.772, 6.049, 16.818], [6.881, 0.871, 16.595], [2.549, 7.74, 15.504], [4.692, -0.27, 15.716], [0.39, 1.715, 16.556], [3.996, 4.917, 12.665], [4.907, 8.034, 14.525], [0.687, 8.861, 14.198], [1.141, 5.572, 15.89], [8.929, 2.194, 12.968], [6.415, 2.052, 20.848], [4.536, 2.3, 15.359], [1.142, 5.092, 19.106], [8.759, 9.928, 12.449], [2.971, 8.937, 17.903], [1.291, 2.492, 19.345]]}, "run_times": ["melt and quench of 2 cells with the learned potential PET-MAD, 64 runs (160 atoms): 1,939 to 7,159 s each on 4 vCPUs (AMD EPYC, Intel Xeon).", "r²SCAN relaxation, 127 runs (160 atoms): 325 to 2,593 s each on 16 vCPUs (AMD EPYC, Intel Xeon).", "HSE06 single point, 4 runs (160 atoms): 514 to 801 s each on 16 vCPUs (AMD EPYC, Intel Xeon)."]}